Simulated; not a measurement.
{"formula": "HfCrGa5", "space_group": "P4/mmm", "property": "altermagnetism and spin splitting", "method": {"name": "r²SCAN", "program": "dft", "known_error": "Its classing of a given order agreed with a second analysis for all 137 antiferromagnets in our tests, so it is as sure as the calculated order and structure."}, "notes": ["The values leave out spin–orbit coupling.", "The remaining notes are on the crystal's structure and ground state.", "r²SCAN puts the magnetic metals Cr, Fe and Co too low in energy beside many of their compounds, so one that has been made can seem unstable, most of all where that element is among its competing phases.", "r²SCAN can give a metal moments that are too large, or that the real one lacks, and can choose the wrong order."], "caution": "The crystal's structure or ground state is in some doubt; see the notes after the results.", "values": {"is_altermagnet": false, "largest_spin_moment_within_a_sphere_μB": 2.62}, "structure": {"cell": {"a": 4.051, "c": 7.127}, "sites": [["Hf", "1a", 0, 0, 0], ["Cr", "1b", 0, 0, 0.5], ["Ga", "1c", 0.5, 0.5, 0], ["Ga", "4i", 0, 0.5, 0.2894]], "relaxed_in": "r²SCAN", "starting_structure": "a guess, made by putting other elements into a known structure and scaling its cell"}, "ground_state": {"method": "r²SCAN", "program": "dft", "energy_above_hull_meV_per_atom": 57, "magnetic_order": "antiferromagnetic"}, "notes_on_the_results": {"notes": ["In the calculated order, spins are parallel out to 5.73 Å, and opposed in all of the Cr–Cr pairs at 7.13 Å and in none at 8.10 Å. The real crystal's pattern can be another.", "It isn't an altermagnet, since a translation takes one spin's atoms to the other's, which makes the two spins' bands the same at every k-point. None of the orders that were searched is one.", "The remaining notes are on the crystal's structure and ground state.", "Against the structure on which the magnetic orders were first compared, the lowest one's relaxation strains the crystal by up to 2.4%."]}}